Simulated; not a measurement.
{"formula": "Sr3InN3", "space_group": "P6_3/m", "property": "band gap", "method": {"name": "HSE06, without phonons or spin–orbit coupling, but for the values that name the coupling", "program": "dft", "known_error": "In our tests on 150 semiconductors to which it gave 1 to 4 eV, HSE06 missed the measured gap by 0.3 eV on average, and was up to about 1 eV too narrow in ionic ones."}, "values": {"band_gap_eV": 1.17, "gap_type": "indirect", "valence_top_at": "M", "conduction_bottom_at": "Γ", "least_direct_gap_eV": 1.32, "least_direct_gap_at": "Γ", "band_gap_with_spin_orbit_eV": 1.17}, "structure": {"cell": {"a": 7.791, "c": 5.442}, "sites": [["Sr", "6h", 0.3489, 0.0692, 0.25], ["In", "2c", "1/3", "2/3", 0.25], ["N", "6h", 0.0769, 0.6949, 0.25]], "relaxed_in": "r²SCAN", "starting_structure": "a calculated one from the Alexandria database"}, "ground_state": {"method": "r²SCAN", "program": "dft", "energy_above_hull_meV_per_atom": 71, "band_gap_eV": 0.65, "magnetic_order": "none"}, "notes_on_the_results": {"notes": ["Spin–orbit coupling doesn't change the gap in r²SCAN on this structure, and so is taken not to change HSE06's."]}, "run_times": {"this_property": ["HSE06 single point with band energies (14 atoms, 80 k-points, bands at 3 k-points): 31 s on 16 vCPUs (AMD EPYC).", "r²SCAN+SOC single point with band energies (14 atoms, 80 k-points, with a search for the band edges over many further k-points): 9 s on 16 vCPUs (AMD EPYC).", "Together these used 11 vCPU-minutes.", "Of these, the runs added for a study of the band edges with spin–orbit coupling (methods run: r²SCAN+SOC) used 2.4 vCPU-minutes.", "A calculation may also rest on runs that weren't added for it."]}}